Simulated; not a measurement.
{"material": "amorphous Ta₁O₂.₁₄N₀.₂₄ on GaN", "family": "amorphous insulators on GaN and silicon carbide", "design": {"channel": "GaN", "host": "Ta", "guest": null, "share": 0.5, "nitrogen": 0.1}, "what": "one cell of amorphous Ta₁O₂.₁₄N₀.₂₄", "formula": "Ta29N7O62", "method": "Quenched from the melt with the learned potential PET-MAD, which also gave the vibrations, and relaxed with its cell in r²SCAN (our DFT code). The gap with vibrations is from one snapshot, so its difference from the gap at rest is noisy. A gap is at Γ. It passes over one filled level for every 20 anions, and up to as many empty ones that are spread over fewer than ten atoms. The optical permittivity is from r²SCAN in VASP.", "check_against_measurements": {"summary": "Barriers for holes were compared with 18 photoemission values from three groups, mostly of simple oxides on GaN. A change of insulator within one group's values was 0.63 eV off, against 1.03 eV for predicting no change, but among the metal oxides alone it was hardly better than predicting no change. Barriers for electrons failed the same check (1.6 eV off, no better than no change), and oxynitrides, the interface's own dipole and the other properties are unchecked.", "properties": {"barrier for holes": {"bar": "missed, with an error in a change of 0.63 eV, where 0.5 was allowed and predicting no change gives 1.03", "least_change_taken_as_resolved": "0.65 eV"}}, "failed": {"barrier for electrons": "an error in a change of 1.63 eV, against a bar of 0.50 and 1.60 for predicting no change"}}, "known_limit": "Against 12 measured cases on GaN and SiC, ten of this method's conduction edges were within about 0.8 eV, as often high as low. MgO's was about 3 eV too low, and that of an oxide of Al and Ti 1.5 eV too high. So a change in the barrier for electrons between insulators was no better than predicting none.", "caveats": ["By our own rule, a cell is partly crystallised if its cations' strongest Bragg peak is over half a perfect crystal's. Glassy ones have 0.15 to 0.4 of it, and some lie between.", "The hybrid's gaps of these glasses can miss those of real films by about 2 eV either way. Silica's is 9.9 eV against a measured 8.9 (Afanas'ev and Stesmans, 2000), and MgO's barriers on GaN are 2.3 eV for holes and 0.1 for electrons, against a measured 1.2 and 2.8 (Supardan and colleagues, 2019)."], "quench_ps": 13.8, "partly_crystallised": false, "density_g_cm3": 7.606, "optical_permittivity_zz": 4.435, "gap_ev": {"r2scan": 3.305, "hse06": 4.187, "dielectric_dependent_pbe0": 4.745, "dielectric_dependent_pbe0_with_vibrations": 4.614}, "cations": {"Ta": {"anions_around": 5.793, "median_bond_angstrom": 1.975}}, "largest_force_left_ev_angstrom": 0.051, "structure_from_learned_potential": {"lattice_angstrom": [[11.191, 0.0, 0.0], [0.0, 11.191, 0.0], [0.0, 0.0, 11.191]], "sites_fractional": [["O", 0.8312, 0.3146, 0.7503], ["Ta", 0.0183, 0.9909, 0.3479], ["N", 0.5, 0.4929, 0.9222], ["O", 0.6157, 0.3109, 0.8599], ["Ta", 0.7367, 0.8447, 0.2881], ["O", 0.1356, 0.2053, 0.645], ["N", 0.2251, 0.6404, 0.4675], ["Ta", 0.2667, 0.9326, 0.1395], ["O", 0.947, 0.1112, 0.7008], ["O", 0.3562, 0.9915, 0.2921], ["Ta", 0.5682, 0.459, 0.2724], ["O", 0.5936, 0.8414, 0.3705], ["O", 0.904, 0.4756, 0.1469], ["O", 0.7157, 0.1028, 0.7045], ["O", 0.4957, 0.2151, 0.6979], ["Ta", 0.8178, 0.7114, 0.5843], ["Ta", 0.0969, 0.6817, 0.0652], ["Ta", 0.6545, 0.134, 0.2044], ["O", 0.0196, 0.167, 0.3274], ["Ta", 0.3901, 0.5156, 0.0508], ["O", 0.12, 0.9763, 0.2211], ["O", 0.2345, 0.2772, 0.418], ["O", 0.7948, 0.3293, 0.0094], ["Ta", 0.8282, 0.4003, 0.4572], ["N", 0.2801, 0.4055, 0.9542], ["O", 0.8246, 0.727, 0.4011], ["O", 0.1728, 0.8577, 0.6142], ["O", 0.2434, 0.0638, 0.039], ["O", 0.0863, 0.2445, 0.8711], ["O", 0.6406, 0.7811, 0.9761], ["O", 0.85, 0.9618, 0.3325], ["O", 0.9877, 0.6753, 0.5745], ["Ta", 0.3071, 0.7553, 0.6277], ["N", 0.5228, 0.9948, 0.8514], ["N", 0.7248, 0.5009, 0.3406], ["N", 0.0898, 0.0422, 0.4986], ["O", 0.6444, 0.7174, 0.6012], ["O", 0.7844, 0.9238, 0.8806], ["O", 0.4339, 0.0345, 0.5573], ["O", 0.2432, 0.0285, 0.7661], ["Ta", 0.67, 0.2664, 0.6961], ["Ta", 0.4662, 0.9618, 0.4126], ["Ta", 0.4277, 0.3473, 0.824], ["O", 0.5763, 0.4274, 0.6698], ["O", 0.565, 0.1057, 0.0685], ["O", 0.2282, 0.6553, 0.7541], ["O", 0.6369, 0.295, 0.2316], ["O", 0.7167, 0.2971, 0.5305], ["Ta", 0.7974, 0.7452, 0.9188], ["Ta", 0.4141, 0.0595, 0.7452], ["O", 0.8665, 0.3192, 0.3179], ["O", 0.9688, 0.3202, 0.5419], ["O", 0.2841, 0.7709, 0.2445], ["O", 0.2572, 0.258, 0.1574], ["O", 0.0809, 0.5625, 0.9435], ["O", 0.9961, 0.914, 0.7599], ["O", 0.8178, 0.1423, 0.1634], ["Ta", 0.9994, 0.282, 0.7327], ["Ta", 0.188, 0.5081, 0.818], ["O", 0.6479, 0.4981, 0.1176], ["O", 0.9583, 0.5263, 0.393], ["O", 0.392, 0.7994, 0.4623], ["Ta", 0.5666, 0.9373, 0.0022], ["O", 0.3915, 0.8676, 0.7053], ["O", 0.8331, 0.7288, 0.756], ["O", 0.5061, 0.5704, 0.4189], ["O", 0.4293, 0.624, 0.6428], ["Ta", 0.5671, 0.57, 0.5791], ["O", 0.1649, 0.8322, 0.0432], ["O", 0.3139, 0.4215, 0.7254], ["O", 0.5865, 0.071, 0.3484], ["O", 0.0624, 0.4425, 0.7295], ["O", 0.2657, 0.6295, 0.0494], ["O", 0.6815, 0.9389, 0.1574], ["Ta", 0.8529, 0.5843, 0.2584], ["O", 0.7621, 0.5742, 0.9078], ["Ta", 0.0914, 0.2151, 0.473], ["O", 0.9405, 0.7424, 0.0049], ["Ta", 0.8974, 0.2953, 0.1422], ["O", 0.8124, 0.8919, 0.5889], ["O", 0.4618, 0.598, 0.2079], ["O", 0.0529, 0.8305, 0.3951], ["O", 0.4394, 0.3844, 0.1505], ["O", 0.7748, 0.7165, 0.18], ["Ta", 0.1086, 0.0051, 0.6736], ["Ta", 0.3163, 0.3475, 0.2845], ["Ta", 0.8348, 0.9784, 0.7296], ["Ta", 0.3513, 0.6636, 0.3453], ["O", 0.4233, 0.8906, 0.0704], ["Ta", 0.2187, 0.23, 0.9877], ["O", 0.4634, 0.3541, 0.3676], ["O", 0.7753, 0.5387, 0.5676], ["O", 0.2664, 0.5039, 0.2806], ["O", 0.0433, 0.2614, 0.0857], ["Ta", 0.6756, 0.4455, 0.9641], ["O", 0.0376, 0.6601, 0.2267], ["Ta", 0.0651, 0.6683, 0.4259], ["N", 0.354, 0.1968, 0.875]]}, "structure_after_r2scan": {"lattice_angstrom": [[11.109, 0.202, 0.164], [0.202, 11.236, -0.086], [0.164, -0.086, 11.092]], "sites_fractional": [["O", 0.8248, 0.326, 0.746], ["Ta", 0.0126, 0.9845, 0.3524], ["N", 0.5058, 0.4926, 0.9166], ["O", 0.6149, 0.3038, 0.859], ["Ta", 0.7364, 0.8438, 0.2861], ["O", 0.1328, 0.2027, 0.6461], ["N", 0.2271, 0.6452, 0.4755], ["Ta", 0.2674, 0.9347, 0.1352], ["O", 0.9466, 0.1179, 0.7288], ["O", 0.3405, 0.9946, 0.2959], ["Ta", 0.5731, 0.4567, 0.2722], ["O", 0.5891, 0.8433, 0.3668], ["O", 0.9067, 0.4655, 0.1393], ["O", 0.7215, 0.1054, 0.698], ["O", 0.4973, 0.2129, 0.6951], ["Ta", 0.8128, 0.7176, 0.5832], ["Ta", 0.1016, 0.6895, 0.0609], ["Ta", 0.6565, 0.129, 0.1996], ["O", 0.028, 0.1573, 0.3262], ["Ta", 0.3951, 0.5123, 0.0497], ["O", 0.1095, 0.9573, 0.2187], ["O", 0.2408, 0.2684, 0.4166], ["O", 0.7971, 0.3165, 0.0032], ["Ta", 0.8308, 0.4024, 0.4531], ["N", 0.286, 0.4077, 0.9549], ["O", 0.8211, 0.7277, 0.4024], ["O", 0.1647, 0.8577, 0.6232], ["O", 0.2444, 0.0737, 0.0501], ["O", 0.0943, 0.2813, 0.8681], ["O", 0.6359, 0.7731, 0.9765], ["O", 0.8433, 0.9606, 0.3378], ["O", 0.9832, 0.6677, 0.5748], ["Ta", 0.3026, 0.7556, 0.6316], ["N", 0.5233, 0.9908, 0.8418], ["N", 0.7305, 0.4992, 0.3351], ["N", 0.0811, 0.039, 0.5053], ["O", 0.6405, 0.7213, 0.608], ["O", 0.7672, 0.9286, 0.8937], ["O", 0.4229, 0.0384, 0.5562], ["O", 0.2364, 0.0333, 0.7745], ["Ta", 0.6707, 0.2663, 0.6892], ["Ta", 0.4558, 0.964, 0.4092], ["Ta", 0.4296, 0.3465, 0.8221], ["O", 0.5736, 0.4272, 0.6717], ["O", 0.575, 0.1082, 0.0589], ["O", 0.2207, 0.6509, 0.7553], ["O", 0.6457, 0.2921, 0.2298], ["O", 0.7192, 0.2992, 0.5228], ["Ta", 0.7969, 0.7382, 0.9239], ["Ta", 0.4097, 0.0608, 0.7444], ["O", 0.8762, 0.3146, 0.3139], ["O", 0.9694, 0.3176, 0.5394], ["O", 0.2875, 0.7729, 0.2453], ["O", 0.2489, 0.2778, 0.1577], ["O", 0.0844, 0.5635, 0.9478], ["O", 0.9927, 0.9172, 0.7739], ["O", 0.8239, 0.1318, 0.1634], ["Ta", 0.9976, 0.2918, 0.7313], ["Ta", 0.1831, 0.503, 0.8106], ["O", 0.6478, 0.49, 0.1105], ["O", 0.9625, 0.5223, 0.3879], ["O", 0.3883, 0.803, 0.4647], ["Ta", 0.5757, 0.94, 0.9918], ["O", 0.3835, 0.8699, 0.706], ["O", 0.8304, 0.7336, 0.7596], ["O", 0.5113, 0.5755, 0.4223], ["O", 0.4305, 0.627, 0.6515], ["Ta", 0.5704, 0.5715, 0.5822], ["O", 0.1776, 0.8344, 0.0307], ["O", 0.3146, 0.4172, 0.7205], ["O", 0.5724, 0.0724, 0.3395], ["O", 0.0558, 0.4521, 0.7162], ["O", 0.2695, 0.6286, 0.0539], ["O", 0.6864, 0.9375, 0.1544], ["Ta", 0.8614, 0.5803, 0.2511], ["O", 0.7739, 0.5688, 0.9109], ["Ta", 0.0949, 0.2088, 0.4705], ["O", 0.9436, 0.7512, 0.0043], ["Ta", 0.8959, 0.2835, 0.1378], ["O", 0.8168, 0.8934, 0.5978], ["O", 0.4632, 0.5934, 0.2102], ["O", 0.0486, 0.8256, 0.4026], ["O", 0.4428, 0.3805, 0.1517], ["O", 0.7762, 0.7113, 0.1768], ["Ta", 0.104, 0.0092, 0.6822], ["Ta", 0.3188, 0.3528, 0.2886], ["Ta", 0.8336, 0.9789, 0.7443], ["Ta", 0.3537, 0.6675, 0.348], ["O", 0.4316, 0.9009, 0.0712], ["Ta", 0.2175, 0.2395, 0.9903], ["O", 0.4672, 0.3604, 0.3703], ["O", 0.7715, 0.5403, 0.5662], ["O", 0.265, 0.5088, 0.2916], ["O", 0.0429, 0.2389, 0.0783], ["Ta", 0.6819, 0.4393, 0.9555], ["O", 0.0366, 0.6599, 0.2225], ["Ta", 0.0663, 0.6636, 0.4268], ["N", 0.354, 0.1974, 0.8732]]}, "run_times": ["r²SCAN and HSE06 on the channel's crystal in our DFT code (4 atoms): 11 s on 16 vCPUs (Intel Xeon).", "melt, quench and vibrations of the glass with PET-MAD, 6 runs (98 atoms): 808 to 2,066 s each on 4 vCPUs (AMD EPYC, Intel Xeon).", "r²SCAN relaxation of the glass in our DFT code, 6 runs (98 atoms): 106 to 384 s each on 16 vCPUs (AMD EPYC).", "levels of the glass in our DFT code, once with HSE06 and twice with dielectric-dependent PBE0, 6 runs (98 atoms): 179 to 394 s each on 16 vCPUs (AMD EPYC).", "melt and quench of the insulator on the channel with PET-MAD, 10 runs (278 atoms): 746 to 6,553 s each on 16 vCPUs (AMD EPYC, Intel Xeon).", "r²SCAN relaxation of the stack in our DFT code, 10 runs (368 atoms): 417 to 1,246 s each on 16 vCPUs (AMD EPYC, Intel Xeon)."]}